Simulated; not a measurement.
{"formula": "NbMnFe4", "space_group": "F-43m", "property": "magnetocrystalline anisotropy and orbital moments", "method": {"name": "r²SCAN with spin–orbit coupling, by second variation with a local stand-in for r²SCAN's exchange–correlation kernel in the spins' response", "program": "dft", "known_error": "We haven't tested its orbital moments against measurements."}, "notes": ["Orbital moments are means over a site's atoms, within atomic spheres, in second variation, and positive where parallel to the atom's spin.", "The finest k-mesh has 512 points, with 55 empty bands and a smearing of 0.1 eV.", "The remaining notes are on the crystal's structure and ground state.", "r²SCAN can give a metal moments that are too large, or that the real one lacks, and can choose the wrong order."], "structure": {"cell": {"a": 6.809}, "sites": [["Nb", "4a", 0, 0, 0], ["Mn", "4c", 0.25, 0.25, 0.25], ["Fe", "16e", 0.6243, 0.6243, 0.6243]], "relaxed_in": "r²SCAN", "starting_structure": "a calculated one from the Alexandria database"}, "values": {"anisotropy_constant_MJ_per_m3": null, "spin_magnetisation_T": 1.77, "orbital_moments_μB": {"spins along a": {"Nb": -0.018, "Mn": -0.003, "Fe": 0.034}}}, "ground_state": {"method": "r²SCAN", "program": "dft", "energy_above_hull_meV_per_atom": 0, "magnetic_order": "ferrimagnetic"}, "notes_on_the_results": {"notes": ["Spin–orbit coupling is added to the collinear state by second variation. In r²SCAN the spin moments within atomic spheres are Nb −0.96, Mn 3.67, Fe 2.54 μB.", "The crystal and its order are cubic, so to second order in the coupling no direction is favoured. The fourth-order constant that is left isn't calculated. In a metal it is usually some hundredths of a MJ/m³, but can be much more where an atom has a large orbital moment."]}, "run_times": {"this_property": ["r²SCAN single point with force-theorem magnetic anisotropy (6 atoms, 8×8×8 k-mesh, spin-polarised): 54 s on 4 vCPUs (AMD EPYC)."]}}